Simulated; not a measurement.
{"material": "amorphous AlHoO₃ on monolayer MoSe₂", "family": "amorphous insulators on monolayer channels", "design": {"channel": "MoSe2", "host": "Al", "guest": "Ho", "share": 0.5, "nitrogen": 0}, "what": "one periodic stack of amorphous AlHoO₃ and monolayer MoSe₂, with two interfaces", "formula": "Al26Ho26Mo12H8O82Se24", "method": "A stack is periodic, with one perfect trigonal prismatic sheet of 12 formula units between the two faces of a film of the insulator. The film was melted and quenched alone by the learned potential PET-MAD, with every mass set to 25 u, and four hydrogens on each face, which extra anions balance (two H₂O in an oxide). Restraints kept it within 21 Å, the anions apart, and each hydrogen on an anion near its face. That potential, with D3's dispersion, laid the sheet on the film and set the stack's height. Then r²SCAN+rVV10 relaxed its atoms for up to about eight steps at Γ, and r²SCAN at one other k-point lined up the sheet and the film's middle by the potentials at their atoms. The insulator's edges are medians over 6 cells of the glass alone, which PET-MAD quenched and r²SCAN relaxed. They are from PBE0 with 1/ε∞ of exact exchange, in one snapshot of PET-MAD's zero-point and 300 K vibrations. The sheet is cut from the 2H crystal, as r²SCAN+rVV10 relaxes that. Its edges are the free sheet's in HSE06, each moved as spin–orbit coupling moves r²SCAN's. The code is our DFT code, but for the crystal, the spin–orbit shifts and the glass's ε∞, which are VASP's.", "check_against_measurements": {"summary": "This method failed its check, against 20 barriers for holes by photoemission on MoS₂ and WS₂ of one or more layers. A change of insulator was 1.31 eV off (root mean square), where 0.5 was allowed and predicting no change gives 1.28. The values were 1.0 eV off, and the worst, one each of TiO₂ and ZnO, 2.5 eV. Three changes of channel on silica were 0.95 eV off, against 0.57. Six conduction edges by internal photoemission were from 0.4 eV too low to 1.4 eV too high. These figures are from before hydrogen was tethered to the anions in the melt. The channel's gap, which the barrier for electrons subtracts, is unchecked, as are the density, the permittivity and the bonds.", "properties": {}}, "known_limit": "Where our DFT code holds a lanthanide's 4f shell in the core, it uses pslibrary's PAW files with an added f projector. That projector was set by agreement with VASP, so a repeat in VASP isn't wholly independent.", "caveats": ["The barriers rest on the dipoles of the film's faces, which the potential and the assumed amount of hydrogen set, and the standard errors leave that out. The potential feels no long-range field, and nothing keeps a film unpolarised. So a stack's barriers are for the film's middle, between faces whose own can differ by 2 eV. An insulator that is grown on a sheet may meet it quite differently, and its screening of the sheet's gap isn't included.", "A stack has a gap if r²SCAN gives it over 0.3 eV at its one k-point. The others are averaged in, and the mean is unsound if they are the majority.", "The learned potential treated Ho as Y. DFT has Ho with its 4f shell in the core, so the edges leave out any 4f levels.", "By our own rule, a cell is partly crystallised if its cations' strongest Bragg peak is over half a perfect crystal's. Glassy ones have 0.15 to 0.4 of it, and some lie between.", "The hybrid's gaps of these glasses can miss those of real films by about 2 eV either way. Silica's is 9.9 eV against a measured 8.9 (Afanas'ev and Stesmans, 2000).", "The quick quench leaves defects in some films, such as molecules of water, or silicon with under four anions."], "this_stack": {"electron_barrier_ev": 3.188, "hole_barrier_ev": 1.384, "r2scan_gap_at_one_k_point_ev": 1.404}, "mean_of_all_stacks": {"electron_barrier_ev": 2.494, "hole_barrier_ev": 2.077, "percent_with_a_gap": 100.0}, "partly_crystallised": false, "strongest_bragg_peak_of_the_cations": 0.177, "closest_pair_across_without_hydrogen": {"atoms": "Se–O", "angstrom": 3.0}, "hydrogens_on_no_anion": 0, "oxygens_with_two_or_more_hydrogens": 0, "quench_ps": 15.0, "structure_from_learned_potential": {"lattice_angstrom": [[11.46, 0.0, 0.0], [-5.73, 9.924, 0.0], [0.0, 0.0, 24.385]], "sites_fractional": [["Mo", 0.1647, 0.6513, 0.0526], ["Se", 0.8332, 0.3167, 0.9847], ["Se", 0.8322, 0.3191, 0.1211], ["Mo", 0.3336, 0.9843, 0.0533], ["Se", 0.9993, 0.6526, 0.9842], ["Se", 0.9976, 0.651, 0.1202], ["Mo", 0.1656, 0.152, 0.0549], ["Se", 0.8303, 0.8186, 0.9856], ["Se", 0.8317, 0.8169, 0.1218], ["Mo", 0.3315, 0.4838, 0.0537], ["Se", 0.9995, 0.1508, 0.9869], ["Se", 0.9986, 0.1521, 0.1225], ["Mo", 0.4996, 0.8185, 0.0539], ["Se", 0.1653, 0.4839, 0.9853], ["Se", 0.1654, 0.4855, 0.1205], ["Mo", 0.4973, 0.3159, 0.0526], ["Se", 0.1661, 0.9864, 0.987], ["Se", 0.1659, 0.9829, 0.1211], ["Mo", 0.665, 0.6518, 0.0534], ["Se", 0.33, 0.3164, 0.9854], ["Se", 0.3338, 0.3185, 0.1218], ["Mo", 0.8317, 0.9846, 0.0543], ["Se", 0.4968, 0.6507, 0.9866], ["Se", 0.4988, 0.6506, 0.1219], ["Mo", 0.667, 0.1515, 0.0532], ["Se", 0.3336, 0.8175, 0.9854], ["Se", 0.331, 0.8165, 0.1207], ["Mo", 0.8339, 0.4841, 0.0519], ["Se", 0.4992, 0.1498, 0.985], ["Se", 0.5, 0.1525, 0.1205], ["Mo", 0.9974, 0.8174, 0.0529], ["Se", 0.6645, 0.4843, 0.9861], ["Se", 0.6659, 0.4833, 0.1192], ["Mo", 0.9983, 0.3179, 0.0536], ["Se", 0.6662, 0.9842, 0.9859], ["Se", 0.6653, 0.9852, 0.122], ["O", 0.1798, 0.2944, 0.8363], ["O", 0.9982, 0.4973, 0.6077], ["O", 0.9102, 0.8294, 0.7738], ["O", 0.2779, 0.155, 0.3917], ["O", 0.4854, 0.3635, 0.4376], ["Al", 0.6402, 0.1485, 0.532], ["O", 0.1045, 0.1371, 0.7158], ["O", 0.9839, 0.6522, 0.2613], ["O", 0.101, 0.921, 0.694], ["O", 0.8787, 0.2709, 0.3802], ["Al", 0.6553, 0.836, 0.2984], ["Al", 0.4424, 0.0871, 0.6953], ["Al", 0.4594, 0.9327, 0.2861], ["Ho", 0.216, 0.1399, 0.8685], ["Al", 0.4656, 0.3086, 0.7551], ["Ho", 0.8037, 0.4853, 0.5967], ["O", 0.8462, 0.8836, 0.6727], ["Al", 0.1325, 0.9941, 0.3861], ["O", 0.8124, 0.8511, 0.2862], ["Ho", 0.6327, 0.4673, 0.859], ["O", 0.5113, 0.0601, 0.3358], ["O", 0.3288, 0.0132, 0.6348], ["Ho", 0.8077, 0.914, 0.8345], ["O", 0.6348, 0.4557, 0.5382], ["O", 0.5892, 0.9791, 0.7926], ["O", 0.3909, 0.681, 0.3976], ["Ho", 0.0333, 0.2236, 0.3765], ["Al", 0.3637, 0.3356, 0.3855], ["Al", 0.7163, 0.6192, 0.5041], ["O", 0.5927, 0.8435, 0.6111], ["Ho", 0.2318, 0.7549, 0.3903], ["Ho", 0.678, 0.9382, 0.7042], ["Ho", 0.315, 0.5717, 0.317], ["O", 0.0759, 0.287, 0.5584], ["O", 0.378, 0.978, 0.2339], ["O", 0.8125, 0.6497, 0.8653], ["O", 0.5046, 0.4334, 0.3414], ["O", 0.0766, 0.5509, 0.354], ["O", 0.6741, 0.8553, 0.3707], ["Ho", 0.0143, 0.5289, 0.7007], ["Al", 0.3356, 0.4414, 0.8195], ["O", 0.8925, 0.6916, 0.5342], ["Ho", 0.1573, 0.861, 0.2598], ["Al", 0.181, 0.8296, 0.7204], ["O", 0.7757, 0.5961, 0.341], ["O", 0.5634, 0.2071, 0.7465], ["Ho", 0.39, 0.8275, 0.6303], ["O", 0.2441, 0.3805, 0.3691], ["O", 0.0045, 0.0152, 0.3549], ["Al", 0.3267, 0.0348, 0.5639], ["Al", 0.517, 0.3149, 0.5039], ["O", 0.2711, 0.9531, 0.8654], ["O", 0.9507, 0.1518, 0.2826], ["Al", 0.7185, 0.2044, 0.6501], ["O", 0.7617, 0.5548, 0.4418], ["O", 0.3786, 0.2056, 0.697], ["O", 0.1572, 0.9168, 0.5409], ["Al", 0.2132, 0.0955, 0.6747], ["O", 0.8673, 0.6427, 0.6577], ["O", 0.6482, 0.6832, 0.556], ["Ho", 0.1554, 0.5279, 0.5559], ["O", 0.0694, 0.6782, 0.4527], ["O", 0.5583, 0.594, 0.6679], ["O", 0.3612, 0.4378, 0.2522], ["O", 0.1237, 0.4778, 0.2572], ["Al", 0.4083, 0.8708, 0.4993], ["Ho", 0.3473, 0.5398, 0.7026], ["O", 0.3378, 0.9621, 0.745], ["O", 0.8356, 0.4063, 0.2794], ["Ho", 0.1175, 0.1075, 0.5231], ["O", 0.4707, 0.0074, 0.5478], ["Al", 0.5324, 0.5156, 0.2754], ["O", 0.6608, 0.5152, 0.2397], ["O", 0.3982, 0.4164, 0.7562], ["O", 0.774, 0.3648, 0.6822], ["O", 0.8268, 0.1412, 0.6578], ["Al", 0.9488, 0.2435, 0.5062], ["Al", 0.9648, 0.9997, 0.2824], ["O", 0.655, 0.7736, 0.7682], ["O", 0.6679, 0.3208, 0.3746], ["O", 0.3549, 0.9299, 0.4437], ["O", 0.5511, 0.8655, 0.4784], ["O", 0.6649, 0.2806, 0.8508], ["O", 0.6547, 0.4517, 0.7666], ["O", 0.5943, 0.2215, 0.4805], ["O", 0.6049, 0.8001, 0.8789], ["O", 0.3013, 0.564, 0.793], ["O", 0.0887, 0.9953, 0.2456], ["Ho", 0.4666, 0.1341, 0.4074], ["O", 0.777, 0.1226, 0.5203], ["O", 0.353, 0.5894, 0.6088], ["Ho", 0.477, 0.7642, 0.8016], ["Ho", 0.8285, 0.7887, 0.3844], ["Al", 0.5574, 0.7694, 0.4237], ["O", 0.3168, 0.7747, 0.3009], ["O", 0.8916, 0.3733, 0.774], ["Ho", 0.7293, 0.2068, 0.3198], ["O", 0.8734, 0.0426, 0.7599], ["Al", 0.8031, 0.5478, 0.2753], ["Ho", 0.9093, 0.4695, 0.4218], ["O", 0.1459, 0.109, 0.6123], ["Al", 0.0426, 0.7895, 0.4929], ["Al", 0.0108, 0.5209, 0.2875], ["O", 0.1667, 0.8875, 0.3476], ["O", 0.4668, 0.5, 0.8674], ["Ho", 0.0098, 0.7783, 0.836], ["Al", 0.5356, 0.6632, 0.6084], ["O", 0.8738, 0.1375, 0.8588], ["O", 0.4491, 0.7657, 0.708], ["Ho", 0.7189, 0.8993, 0.537], ["O", 0.9839, 0.4067, 0.4896], ["Ho", 0.9681, 0.8421, 0.6128], ["O", 0.0751, 0.7031, 0.7666], ["O", 0.6183, 0.9553, 0.2716], ["O", 0.3592, 0.1845, 0.529], ["Al", 0.9665, 0.9662, 0.7273], ["Ho", 0.481, 0.0748, 0.8192], ["Al", 0.7311, 0.3454, 0.755], ["O", 0.5296, 0.6665, 0.2883], ["O", 0.293, 0.7438, 0.5411], ["O", 0.9236, 0.9575, 0.5507], ["O", 0.5668, 0.0531, 0.668], ["Al", 0.6471, 0.4613, 0.3866], ["O", 0.4065, 0.2291, 0.8216], ["O", 0.0314, 0.9009, 0.4431], ["O", 0.6898, 0.257, 0.5871], ["Ho", 0.0357, 0.2196, 0.6448], ["O", 0.1909, 0.7253, 0.6696], ["O", 0.6788, 0.7254, 0.4538], ["O", 0.1122, 0.3986, 0.699], ["O", 0.0232, 0.9711, 0.8633], ["Ho", 0.7329, 0.6616, 0.7209], ["Ho", 0.9985, 0.2558, 0.7849], ["O", 0.0166, 0.1712, 0.4608], ["H", 0.4231, 0.0543, 0.2097], ["H", 0.1366, 0.4735, 0.2182], ["H", 0.3069, 0.3419, 0.2474], ["H", 0.987, 0.2121, 0.2518], ["H", 0.7434, 0.2759, 0.8617], ["H", 0.9093, 0.167, 0.895], ["H", 0.5764, 0.7064, 0.8869], ["H", 0.2744, 0.9225, 0.9019]]}, "structure_after_r2scan": {"lattice_angstrom": [[11.46, 0.0, 0.0], [-5.73, 9.924, 0.0], [0.0, 0.0, 24.385]], "sites_fractional": [["Mo", 0.1629, 0.6234, 0.0506], ["Se", 0.8301, 0.2883, 0.9822], ["Se", 0.8297, 0.2906, 0.1194], ["Mo", 0.3296, 0.9551, 0.0512], ["Se", 0.9966, 0.6238, 0.9821], ["Se", 0.995, 0.6213, 0.1187], ["Mo", 0.1627, 0.1224, 0.0525], ["Se", 0.8283, 0.79, 0.9824], ["Se", 0.8276, 0.7875, 0.1201], ["Mo", 0.33, 0.4562, 0.0511], ["Se", 0.9965, 0.1224, 0.9842], ["Se", 0.9957, 0.1228, 0.1203], ["Mo", 0.4968, 0.7897, 0.0514], ["Se", 0.1629, 0.456, 0.9827], ["Se", 0.1635, 0.4571, 0.1188], ["Mo", 0.495, 0.2883, 0.0501], ["Se", 0.1616, 0.956, 0.9845], ["Se", 0.1622, 0.9535, 0.1198], ["Mo", 0.6622, 0.6232, 0.0507], ["Se", 0.3273, 0.2881, 0.9825], ["Se", 0.3309, 0.2899, 0.1195], ["Mo", 0.8289, 0.955, 0.0518], ["Se", 0.4949, 0.6234, 0.9832], ["Se", 0.4966, 0.6227, 0.1198], ["Mo", 0.6642, 0.1231, 0.0511], ["Se", 0.3306, 0.7894, 0.9825], ["Se", 0.329, 0.7886, 0.1195], ["Mo", 0.8297, 0.4554, 0.0499], ["Se", 0.4963, 0.1209, 0.9823], ["Se", 0.497, 0.1238, 0.1181], ["Mo", 0.9935, 0.7882, 0.0512], ["Se", 0.662, 0.4557, 0.9825], ["Se", 0.6626, 0.455, 0.118], ["Mo", 0.996, 0.2896, 0.0514], ["Se", 0.6634, 0.9562, 0.9831], ["Se", 0.6628, 0.9562, 0.12], ["O", 0.1857, 0.2996, 0.8355], ["O", 0.9949, 0.5024, 0.6091], ["O", 0.9083, 0.8381, 0.7749], ["O", 0.2777, 0.1639, 0.3943], ["O", 0.4835, 0.3734, 0.4404], ["Al", 0.6401, 0.1584, 0.5327], ["O", 0.1029, 0.1437, 0.7165], ["O", 0.9848, 0.6642, 0.2643], ["O", 0.0981, 0.9262, 0.6935], ["O", 0.8795, 0.2832, 0.3825], ["Al", 0.6546, 0.8465, 0.3014], ["Al", 0.4407, 0.0922, 0.693], ["Al", 0.4587, 0.9416, 0.2882], ["Ho", 0.2185, 0.1451, 0.8666], ["Al", 0.4681, 0.3151, 0.7534], ["Ho", 0.8015, 0.4911, 0.5986], ["O", 0.8434, 0.8865, 0.6725], ["Al", 0.1307, 0.0041, 0.3885], ["O", 0.8123, 0.8608, 0.2899], ["Ho", 0.638, 0.4679, 0.8561], ["O", 0.5087, 0.0682, 0.3379], ["O", 0.3266, 0.0153, 0.634], ["Ho", 0.8109, 0.9314, 0.8322], ["O", 0.6287, 0.4632, 0.5422], ["O", 0.5907, 0.9825, 0.7971], ["O", 0.3894, 0.6903, 0.3984], ["Ho", 0.0326, 0.2337, 0.3779], ["Al", 0.3628, 0.3456, 0.3878], ["Al", 0.7139, 0.6225, 0.5048], ["O", 0.5927, 0.8496, 0.6144], ["Ho", 0.2339, 0.7657, 0.3918], ["Ho", 0.6777, 0.9409, 0.7025], ["Ho", 0.3128, 0.5804, 0.3193], ["O", 0.0768, 0.2952, 0.5594], ["O", 0.3759, 0.9856, 0.2354], ["O", 0.8227, 0.6413, 0.8679], ["O", 0.5042, 0.4436, 0.344], ["O", 0.0816, 0.5613, 0.3557], ["O", 0.6742, 0.8669, 0.3737], ["Ho", 0.0119, 0.5319, 0.701], ["Al", 0.3414, 0.4471, 0.8184], ["O", 0.8908, 0.6984, 0.5357], ["Ho", 0.1585, 0.87, 0.264], ["Al", 0.1783, 0.8333, 0.7193], ["O", 0.7761, 0.6066, 0.3453], ["O", 0.5612, 0.2116, 0.7441], ["Ho", 0.3896, 0.8325, 0.6315], ["O", 0.2425, 0.3895, 0.3704], ["O", 0.0052, 0.027, 0.3566], ["Al", 0.3253, 0.037, 0.5631], ["Al", 0.5145, 0.3226, 0.5064], ["O", 0.2688, 0.9585, 0.861], ["O", 0.9532, 0.1616, 0.2842], ["Al", 0.7185, 0.2102, 0.6508], ["O", 0.7633, 0.5473, 0.4469], ["O", 0.376, 0.2102, 0.696], ["O", 0.154, 0.923, 0.5413], ["Al", 0.2103, 0.1012, 0.6745], ["O", 0.8661, 0.6493, 0.6582], ["O", 0.6496, 0.6978, 0.5541], ["Ho", 0.1548, 0.5354, 0.5588], ["O", 0.0708, 0.6892, 0.4528], ["O", 0.5597, 0.6028, 0.668], ["O", 0.3621, 0.4497, 0.2538], ["O", 0.1256, 0.4915, 0.2581], ["Al", 0.4117, 0.8751, 0.5007], ["Ho", 0.3487, 0.5497, 0.7028], ["O", 0.3365, 0.967, 0.7433], ["O", 0.8362, 0.4185, 0.2831], ["Ho", 0.116, 0.1136, 0.5243], ["O", 0.4732, 0.0135, 0.5485], ["Al", 0.5325, 0.5268, 0.2785], ["O", 0.6623, 0.5288, 0.2424], ["O", 0.4006, 0.4229, 0.7541], ["O", 0.7753, 0.3699, 0.6837], ["O", 0.8258, 0.1444, 0.6549], ["Al", 0.9511, 0.2543, 0.5069], ["Al", 0.9657, 0.0094, 0.2843], ["O", 0.6596, 0.7836, 0.7674], ["O", 0.6588, 0.3254, 0.3752], ["O", 0.3611, 0.9374, 0.4451], ["O", 0.5531, 0.8632, 0.4823], ["O", 0.6792, 0.2882, 0.8386], ["O", 0.6572, 0.4581, 0.7656], ["O", 0.5923, 0.2305, 0.4816], ["O", 0.6162, 0.7995, 0.8791], ["O", 0.3057, 0.5698, 0.7935], ["O", 0.0875, 0.0006, 0.2474], ["Ho", 0.4636, 0.1421, 0.4095], ["O", 0.7778, 0.1338, 0.5201], ["O", 0.354, 0.5986, 0.6102], ["Ho", 0.484, 0.7683, 0.8023], ["Ho", 0.8276, 0.8012, 0.3846], ["Al", 0.5558, 0.7703, 0.4253], ["O", 0.3145, 0.7837, 0.3025], ["O", 0.8988, 0.3753, 0.7716], ["Ho", 0.7268, 0.2207, 0.3239], ["O", 0.872, 0.0511, 0.7572], ["Al", 0.8035, 0.5604, 0.2789], ["Ho", 0.9151, 0.4819, 0.4244], ["O", 0.1415, 0.1155, 0.6129], ["Al", 0.0392, 0.7962, 0.4936], ["Al", 0.012, 0.5322, 0.2898], ["O", 0.1674, 0.8982, 0.3505], ["O", 0.477, 0.5079, 0.8648], ["Ho", 0.0089, 0.7859, 0.8345], ["Al", 0.5365, 0.6698, 0.6079], ["O", 0.8864, 0.1533, 0.8564], ["O", 0.4505, 0.7729, 0.7104], ["Ho", 0.7202, 0.9156, 0.5427], ["O", 0.9891, 0.4192, 0.4917], ["Ho", 0.9649, 0.847, 0.6126], ["O", 0.0687, 0.7084, 0.7652], ["O", 0.6168, 0.9631, 0.273], ["O", 0.3561, 0.188, 0.5297], ["Al", 0.9645, 0.9714, 0.7264], ["Ho", 0.4767, 0.0754, 0.8147], ["Al", 0.7326, 0.3456, 0.7582], ["O", 0.528, 0.6769, 0.2918], ["O", 0.293, 0.7511, 0.543], ["O", 0.9223, 0.9646, 0.5515], ["O", 0.5665, 0.0569, 0.668], ["Al", 0.6462, 0.47, 0.3909], ["O", 0.4107, 0.237, 0.8212], ["O", 0.0258, 0.9077, 0.4442], ["O", 0.6882, 0.2648, 0.5884], ["Ho", 0.0356, 0.2271, 0.6443], ["O", 0.1917, 0.7276, 0.6704], ["O", 0.6675, 0.708, 0.448], ["O", 0.1145, 0.4045, 0.6984], ["O", 0.0219, 0.9789, 0.8632], ["Ho", 0.733, 0.6674, 0.7202], ["Ho", 0.0095, 0.2634, 0.7807], ["O", 0.0195, 0.1821, 0.4617], ["H", 0.4213, 0.0736, 0.2189], ["H", 0.1386, 0.4837, 0.2195], ["H", 0.3067, 0.354, 0.2489], ["H", 0.9872, 0.224, 0.2541], ["H", 0.7541, 0.2787, 0.8516], ["H", 0.9397, 0.1843, 0.8892], ["H", 0.5881, 0.7039, 0.8823], ["H", 0.2747, 0.9231, 0.8961]]}, "definitions": "The barrier for holes is the channel's valence edge less the insulator's, and that for electrons is the insulator's conduction edge less the channel's. By our own rule, the glass's valence edge passes over one filled level for every 20 anions, which in oxides usually puts it 0.2 to 0.7 eV under the highest, and with nitrogen can put it further. Its conduction edge passes over up to as many empty levels that are spread over fewer than ten atoms.", "run_times": ["r²SCAN and HSE06 on the channel in our DFT code, 2 runs (3 to 12 atoms): 10 to 58 s each on 16 vCPUs (AMD EPYC).", "melt, quench and vibrations of the glass with PET-MAD, 6 runs (110 atoms): 1,949 to 2,790 s each on 4 vCPUs (AMD EPYC).", "r²SCAN relaxation of the glass in our DFT code, 6 runs (110 atoms): 90 to 721 s each on 16 vCPUs (AMD EPYC, Intel Xeon).", "levels of the glass in our DFT code, once with HSE06 and twice with dielectric-dependent PBE0, 6 runs (110 atoms): 188 to 344 s each on 16 vCPUs (AMD EPYC).", "melt and quench of the film with PET-MAD, 16 runs (142 atoms): 1,710 to 2,737 s each on 4 vCPUs (AMD EPYC).", "relaxation of the sheet on the film with PET-MAD and D3, 16 runs (178 atoms): 414 to 959 s each on 4 vCPUs (AMD EPYC).", "r²SCAN+rVV10 relaxation of the stack in our DFT code, 16 runs (178 atoms): 90 to 227 s each on 16 vCPUs (AMD EPYC, Intel Xeon)."]}